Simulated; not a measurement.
{"reaction": "[Ti(OH)₄(H₂O)₂] + C₁₀H₁₆N₂O₈ ⇌ [Ti(C₁₀H₁₂N₂O₈)(H₂O)] + 5 H₂O", "what": "Exchange of hydroxide, oxide or water for C₁₀H₁₆N₂O₈, to give Ti(IV) with 1 × ethylenediaminetetraacetate, at a net charge of 0", "ligand": {"name": "ethylenediaminetetraacetate", "as_a_neutral_molecule": "C₁₀H₁₆N₂O₈", "SMILES_without_its_movable_protons,_and_with_its_donors_numbered": "[O-:3]C(=[O:7])C[N:1](CC([O-:4])=[O:8])CC[N:2](CC([O-:5])=[O:9])CC([O-:6])=[O:10]"}, "about": "An equilibrium in water at 25 °C and infinite dilution, of the sort that decides what wet etches, cleans and polishes dissolve and keep in solution. A complex here has one central atom, and is given in its lowest form found, with whatever number of bound waters that has. Ions and ligands are crossed to fill series, so many of these species would really precipitate, polymerise or react further, or form too slowly to be seen, and none of that is considered.", "series": ["Exchange of hydroxide, oxide or water for C₁₀H₁₆N₂O₈, to give M(IV) with 1 × ethylenediaminetetraacetate, at a net charge of 0", "Exchange of hydroxide, oxide or water for L, with a charge of 0, to give Ti(IV) with 1 × L, at a net charge of 0", "Exchange of hydroxide, oxide or water for C₁₀H₁₆N₂O₈, to give Ti(IV) with n × ethylenediaminetetraacetate, at a net charge of 0", "Exchange of hydroxide, oxide or water for C₁₀H₁₆N₂O₈, to give Ti(IV) with 1 × ethylenediaminetetraacetate, at a net charge of q"], "method": {"solvent": "There are two models of the water, both inside a continuum. The fuller one gives each solute 12 explicit outer waters, beyond any that are bound to its centre. The other has no outer waters. The continuum has no hydrogen bonds, and hydrates small or highly charged ions too weakly, so without outer waters a reaction that neutralises charge is often too favourable by many powers of ten.", "structures": "The learned potential OrbMol-v2, with a cheap continuum and corrections from DFT, searched the number of bound waters, the donors, the protons' places, the shape and the conformation. The lowest forms were then relaxed in B3LYP-D4 by PySCF, in C-PCM water with SMD's radii, with def2-SVP on H to F, def2-TZVP on heavier atoms (less the main groups' f functions), and diffuse functions on N, chalcogens and halogens. They were ranked by their free energy in ωB97M-V, the main method, less 8 kJ/mol for each bound water, which is our estimate of its gain from outer waters. The lowest was given outer waters, as were any close second and any likely form with one or two more bound waters, which may last only among outer ones. The lowest of those was then taken, by that method and the potential's vibrations, or by DFT's own where those were in doubt. It's used in every method. The model with no outer waters uses the form from which that cluster was begun, which needn't be its own lowest. Except under its clusters, a species is described below as it is with no outer waters.", "outer_waters": "The learned potential searched about 250 arrangements of the outer waters on that form, and B3LYP-D4 relaxed the whole of the likeliest cluster in which the solute keeps its protons and ligands. Its vibrations are from one-sided differences of DFT's forces, less the potential's estimate of their anharmonic error. A solute X has the chemical potential of X(H₂O)₁₂, less that of (H₂O)₁₂ at a twelfth of the liquid's concentration. One minimum so stands for the liquid's many arrangements. Bound waters may come off as it relaxes, which leaves more than 12 outer ones, and those further ones are subtracted at water's own chemical potential. The solute's conformation isn't searched again among the waters, so it may keep an inner hydrogen bond that they would really open. A free ligand, or an ion with only water's ligands, usually has the mean of two or three independent searches. Any CCSD(T) value with outer waters is ωB97M-V's, plus what CCSD(T) changes in the reaction without them, in which each proton is for this counted as H₃O⁺ less H₂O. There is none if a species has another form among the waters.", "free_energies": "All methods share the terms for nuclear motion: a rigid rotor with B3LYP-D4's unscaled harmonic vibrations, from differences of its forces, with Grimme's free-rotor entropy for modes under about 100 cm⁻¹. Small imaginary wavenumbers, which waters' nearly free turns often give, count as real. The terms include the spin's multiplicity and the symmetry number, which for a complex and its clusters is that of its donors on the nearest ideal polyhedron, halved if it's chiral and its ligand isn't. A linear complex has the whole molecule's, if that is larger. Other forms, conformers and orbital degeneracy aren't counted. Solutes are at 1 mol/L, and water is the pure liquid.", "stand_ins": "So it searched again, with a closed-shell element standing in for the centre, for the outer waters of [Ti(OH)₄(H₂O)₂], and for the outer waters of [Ti(C₁₀H₁₂N₂O₈)(H₂O)]. DFT relaxed both results with the real element, and the second was taken if it was clearly lower or a new form.", "open_forms": "Where one of the free ligand's lowest forms was closed by a hydrogen bond from an acidic OH, its open conformers were searched too, and the lowest was also given outer waters, unless it lay far higher.", "energies": "Final energies are single points by PySCF, in the def2-TZVPD basis with density fitting, in SMD's continuum of water at 25 °C, with SMD18's radii for Br and I and at least 2 Å for each metal. Elements past Kr have def2's scalar-relativistic core potentials, and there is no other relativity, no spin–orbit coupling and no counterpoise correction. The second continuum is C-PCM, with 1.2 times the van der Waals radii (1.32 Å for H, and at least 2.4 Å for metals) and no surface tensions. The values in a vacuum are on the same structures. There most ions with two or more negative charges don't bind their last electrons, which only the basis holds in.", "water": "With outer waters, a water molecule's chemical potential is the step from (H₂O)₁₂ to (H₂O)₁₃, by the means of about 16 searches of each. Without them, it's that of one molecule in the continuum, at 55.34 mol/L.", "properties": "Charges, spins and Wiberg's bond orders are of ωB97M-V's orbitals in SMD, in intrinsic atomic orbitals that are built on the free atoms' Hartree–Fock orbitals. The frontier levels are that calculation's too, where the lowest empty one is often a diffuse state, and the dipole is about the centre of mass.", "tests": "Of 464 species that were searched again with twice the starts, 13 came out over 14 kJ/mol lower with outer waters, which is 2.5 powers of ten in a constant, and 13 as much higher. The largest fall was 25 kJ/mol. Of 925 searches of outer waters on ions that had several, 1 ended over 25 kJ/mol above their middle one, or the lower of two. Such a stray is left out, but wouldn't be noticed in a complex with a ligand, which nearly always has only one. In 189 reactions with no outer waters, ωB97M-V/def2-QZVPPD was 2.9 kJ/mol from the main method on average (4.2% of their free energies' mean size). In 189 reactions with no outer waters, ωB97M-V by Psi4 was 0.9 kJ/mol from the main method on average (1.3% of their free energies' mean size).", "runs": "The runs below include those on rival forms, whose warnings needn't apply to the forms that are used."}, "results": [{"model": "with 12 outer waters", "equation": "[Ti(OH)₄(H₂O)₂] + C₁₀H₁₆N₂O₈ ⇌ [Ti(C₁₀H₁₂N₂O₈)(H₂O)] + 5 H₂O", "known_error": "We found too few measured constants of this sort to check it. As a rough guide, this is the check of our binding constants. Against 553 binding constants that were measured, or follow from measured constants, ωB97M-V's values with 12 outer waters were 2.5 powers of ten off on average (50% of their mean size), with a mean error of +1.8.", "scatter": "Independent searches of one solute's outer waters scatter by about 6 kJ/mol, which here is a standard deviation of about 1.4 in the value.", "log₁₀ K of exchange": {"ωB97M-V": 19.6, "PBE0-D3(BJ)": 22.6, "r²SCAN-D4": 18.7}, "agreement": "The 3 methods agree in sign, and span 3.9, or 20% of ωB97M-V's value. They share the structures and the model of the water, whose errors aren't in that spread."}, {"model": "with no outer waters", "equation": "[Ti(OH)₄(H₂O)₂] + C₁₀H₁₆N₂O₈ ⇌ [Ti(C₁₀H₁₂N₂O₈)(H₂O)] + 5 H₂O", "known_error": "We found too few measured constants of this sort to check it. As a rough guide, this is the check of our binding constants. Against 553 binding constants that were measured, or follow from measured constants, ωB97M-V's values with no outer waters were 9.3 powers of ten off on average (185% of their mean size), with a mean error of +9.3.", "log₁₀ K of exchange": {"ωB97M-V": 27.6, "PBE0-D3(BJ)": 29.1, "r²SCAN-D4": 26.3, "LC-ωPBE-D3(BJ)": 30.3}, "agreement": "The 4 methods agree in sign, and span 4.0, or 14% of ωB97M-V's value. They share the structures and the model of the water, whose errors aren't in that spread.", "in_another_continuum": {"ωB97M-V in C-PCM": 31.2}}], "free_energy's_parts_kJ_per_mol": {"ωB97M-V energy in a vacuum": -176.2, "ωB97M-V SMD solvation": 105.4, "B3LYP-D4 nuclear motion, with spin and symmetry": -86.8, "total with no outer waters": -157.6, "ωB97M-V change to the model with outer waters": 45.6, "total with 12 outer waters": -112.0}, "species": [{"species": "[Ti(OH)₄(H₂O)₂]", "spin": "singlet", "coordination_number": 6, "shape": "distorted octahedral", "opposite_each_other": ["H₂O and OH", "H₂O and OH", "OH and OH"], "bonds_to_the_centre": [{"donor": "OH", "B3LYP-D4_lengths_Å": [1.843, 1.851, 1.873, 1.9], "ωB97M-V_bond_orders": [0.96, 0.92, 0.86, 0.77]}, {"donor": "H₂O", "B3LYP-D4_lengths_Å": [2.32, 2.424], "ωB97M-V_bond_orders": [0.22, 0.17]}], "ωB97M-V_charges_e": {"Ti": 1.49, "OH, on average": -0.43, "H₂O, on average": 0.12}, "most_positive_proton": {"on": "O", "ωB97M-V_charge_e": 0.427, "B3LYP-D4_bond_length_Å": 0.97}, "ωB97M-V_levels_eV": {"highest filled": -10.737, "lowest empty": 0.595}, "ωB97M-V_dipole_D": 10.85, "ωB97M-V_SMD_solvation_energy_kJ_per_mol": -156.3, "B3LYP-D4_zero_point_energy_kJ_per_mol": 260.5, "symmetry_number": 2, "searched": {"relaxations by the learned potential": 264, "constitutions ranked by DFT": 17, "forms that DFT began to relax": 7}, "other_forms": [{"form": "[Ti(OH)₄]", "spin": "singlet", "shape": "tetrahedral", "donors": {"OH": 4}, "free_energy_above_it_with_no_outer_waters_kJ_per_mol": {"ωB97M-V": -23.2, "PBE0-D3(BJ)": -31.7, "r²SCAN-D4": -17.3, "LC-ωPBE-D3(BJ)": -33.4}}, {"form": "[Ti(OH)₄(H₂O)]", "spin": "singlet", "shape": "trigonal bipyramidal", "donors": {"OH": 4, "H₂O": 1}, "free_energy_above_it_with_no_outer_waters_kJ_per_mol": {"ωB97M-V": -15.1, "PBE0-D3(BJ)": -18.9, "r²SCAN-D4": -11.7, "LC-ωPBE-D3(BJ)": -19.8}}], "forms_compared_with_outer_waters": {"about": "Each is from its own search, and as DFT left it. Their free energies are by ωB97M-V and the learned potential's vibrations, and are unsure by about 10 kJ/mol. ", "forms": [{"form": "[Ti(OH)₄(H₂O)₂]", "spin": "singlet", "shape": "octahedral", "donors": {"OH": 4, "H₂O": 2}, "free_energy_kJ_per_mol": 0}, {"form": "[Ti(OH)₄(H₂O)]", "spin": "singlet", "shape": "trigonal bipyramidal", "donors": {"OH": 4, "H₂O": 1}, "free_energy_kJ_per_mol": 0}, {"form": "[Ti(OH)₄]", "spin": "singlet", "shape": "tetrahedral", "donors": {"OH": 4}, "free_energy_kJ_per_mol": 4}]}, "its_clusters_with_outer_waters": [{"hydrogen_bonds_given_to_the_outer_waters": 8, "hydrogen_bonds_taken_from_them": 6, "ωB97M-V_charge_on_them_e": 0.03, "B3LYP-D4_bonds_to_the_centre_Å": {"OH": [1.845, 1.846, 1.859, 1.969], "H₂O": [2.232, 2.536]}, "ωB97M-V_chemical_potential_less_that_with_no_outer_waters_kJ_per_mol": 7.1}, {"hydrogen_bonds_given_to_the_outer_waters": 6, "hydrogen_bonds_taken_from_them": 6, "ωB97M-V_charge_on_them_e": 0.01, "B3LYP-D4_bonds_to_the_centre_Å": {"OH": [1.823, 1.834, 1.872, 1.958], "H₂O": [2.372, 2.415]}, "ωB97M-V_chemical_potential_less_that_with_no_outer_waters_kJ_per_mol": -1.8}]}, {"species": "C₁₀H₁₆N₂O₈", "spin": "singlet", "the_ligands'_movable_protons_are_on": {"carboxyl O": 2, "amine N": 2}, "most_positive_proton": {"on": "O", "ωB97M-V_charge_e": 0.439, "B3LYP-D4_bond_length_Å": 0.977}, "ωB97M-V_most_negative_donor's_charge_e": -0.73, "ωB97M-V_levels_eV": {"highest filled": -10.02, "lowest empty": 0.811}, "ωB97M-V_dipole_D": 15.64, "ωB97M-V_SMD_solvation_energy_kJ_per_mol": -289.6, "B3LYP-D4_zero_point_energy_kJ_per_mol": 751.2, "symmetry_number": 1, "searched": {"relaxations by the learned potential": 1056, "constitutions ranked by DFT": 9, "forms that DFT began to relax": 18}, "other_forms": [{"form": "C₁₀H₁₆N₂O₈", "spin": "singlet", "the_ligands'_movable_protons_are_on": {"carboxyl O": 2, "amine N": 2}, "conformation": "closed by a hydrogen bond from an acidic OH to another of its oxygens", "free_energy_above_it_with_no_outer_waters_kJ_per_mol": {"ωB97M-V": 3.5, "PBE0-D3(BJ)": -7.3, "r²SCAN-D4": -4.8, "LC-ωPBE-D3(BJ)": -1.3}}], "forms_compared_with_outer_waters": {"about": "Each is from its own search, and as DFT left it. Their free energies are by ωB97M-V and the learned potential's vibrations, and are unsure by about 10 kJ/mol. ", "forms": [{"form": "C₁₀H₁₆N₂O₈", "spin": "singlet", "the_ligands'_movable_protons_are_on": {"carboxyl O": 2, "amine N": 2}, "free_energy_kJ_per_mol": 0}, {"form": "C₁₀H₁₆N₂O₈", "spin": "singlet", "the_ligands'_movable_protons_are_on": {"carboxyl O": 2, "amine N": 2}, "conformation": "closed by a hydrogen bond from an acidic OH to another of its oxygens", "free_energy_kJ_per_mol": 19}]}, "its_clusters_with_outer_waters": [{"hydrogen_bonds_given_to_the_outer_waters": 2, "hydrogen_bonds_taken_from_them": 9, "ωB97M-V_charge_on_them_e": -0.26, "ωB97M-V_chemical_potential_less_that_with_no_outer_waters_kJ_per_mol": -24.2}, {"hydrogen_bonds_given_to_the_outer_waters": 2, "hydrogen_bonds_taken_from_them": 7, "ωB97M-V_charge_on_them_e": -0.16, "ωB97M-V_chemical_potential_less_that_with_no_outer_waters_kJ_per_mol": -21.1}, {"hydrogen_bonds_given_to_the_outer_waters": 2, "hydrogen_bonds_taken_from_them": 6, "ωB97M-V_charge_on_them_e": -0.12, "ωB97M-V_chemical_potential_less_that_with_no_outer_waters_kJ_per_mol": -29.5}]}, {"species": "[Ti(C₁₀H₁₂N₂O₈)(H₂O)]", "spin": "singlet", "coordination_number": 7, "shape": "distorted pentagonal bipyramidal", "opposite_each_other": ["carboxyl O of C₁₀H₁₂N₂O₈ and carboxyl O of C₁₀H₁₂N₂O₈"], "bonds_to_the_centre": [{"donor": "carboxyl O of C₁₀H₁₂N₂O₈", "B3LYP-D4_lengths_Å": [1.914, 1.915, 1.996, 1.999], "ωB97M-V_bond_orders": [0.68, 0.68, 0.57, 0.56]}, {"donor": "amine N of C₁₀H₁₂N₂O₈", "B3LYP-D4_lengths_Å": [2.331, 2.333], "ωB97M-V_bond_orders": [0.39, 0.38]}, {"donor": "H₂O", "B3LYP-D4_lengths_Å": [2.113], "ωB97M-V_bond_orders": [0.39]}], "ωB97M-V_charges_e": {"Ti": 1.48, "C₁₀H₁₂N₂O₈": -1.71, "H₂O": 0.23}, "most_positive_proton": {"on": "O", "ωB97M-V_charge_e": 0.444, "B3LYP-D4_bond_length_Å": 0.971}, "ωB97M-V_levels_eV": {"highest filled": -10.547, "lowest empty": -0.609}, "ωB97M-V_dipole_D": 9.6, "ωB97M-V_SMD_solvation_energy_kJ_per_mol": -186.5, "B3LYP-D4_zero_point_energy_kJ_per_mol": 698.4, "symmetry_number": 1.0, "searched": {"relaxations by the learned potential": 720, "constitutions ranked by DFT": 64, "forms that DFT began to relax": 18}, "other_forms": [{"form": "[Ti(C₁₀H₁₂N₂O₈)(H₂O)₂]", "spin": "singlet", "shape": "dodecahedral", "donors": {"carboxyl O of C₁₀H₁₂N₂O₈": 4, "amine N of C₁₀H₁₂N₂O₈": 2, "H₂O": 2}, "free_energy_above_it_with_no_outer_waters_kJ_per_mol": {"ωB97M-V": 22.3, "PBE0-D3(BJ)": 27.9, "r²SCAN-D4": 19.4, "LC-ωPBE-D3(BJ)": 29.4}}], "B3LYP-D4_harmonic_wavenumbers_cm⁻¹": "32 52 58 69 80 116 141 166 178 190 197 216 232 238 250 268 291 311 312 318 341 356 368 378 392 415 432 437 469 484 488 521 532 560 563 588 596 639 666 681 725 730 738 744 857 892 944 950 958 959 972 980 981 997 1017 1038 1083 1110 1124 1124 1184 1229 1257 1280 1283 1285 1293 1306 1313 1322 1326 1347 1358 1366 1371 1384 1419 1425 1426 1437 1449 1480 1487 1513 1698 1700 1718 1731 3070 3074 3075 3076 3079 3080 3131 3135 3136 3138 3139 3145 3728 3826", "B3LYP-D4_atoms_Å": "Ti 0.000 0.000 0.000; O -0.839 -0.958 1.537; C -0.373 -2.038 2.101; O -1.012 -2.719 2.894; C 1.029 -2.401 1.653; N 1.674 -1.196 1.096; C 2.154 -0.306 2.185; C 1.865 1.153 1.901; O 0.959 1.343 0.970; O 2.393 2.063 2.518; C 2.780 -1.552 0.168; C 3.082 -0.370 -0.718; N 1.841 0.026 -1.434; C 1.933 1.403 -1.957; C 0.528 1.929 -2.172; O 0.278 2.872 -2.913; O -0.375 1.304 -1.468; C 1.522 -0.929 -2.527; C 0.447 -1.921 -2.132; O -0.220 -1.585 -1.053; O 0.199 -2.918 -2.790; H 0.931 -3.159 0.863; H 1.612 -2.837 2.478; H 3.228 -0.452 2.373; H 1.625 -0.541 3.121; H 2.467 -2.421 -0.424; H 3.673 -1.849 0.739; H 3.875 -0.617 -1.440; H 3.432 0.489 -0.131; H 2.412 2.046 -1.205; H 2.525 1.454 -2.883; H 2.422 -1.463 -2.863; H 1.125 -0.385 -3.397; O -1.959 0.748 0.259; H -2.407 0.640 1.114; H -2.194 1.607 -0.127", "its_clusters_with_outer_waters": [{"hydrogen_bonds_given_to_the_outer_waters": 2, "hydrogen_bonds_taken_from_them": 6, "ωB97M-V_charge_on_them_e": -0.04, "B3LYP-D4_bonds_to_the_centre_Å": {"carboxyl O of C₁₀H₁₂N₂O₈": [1.914, 1.932, 2.003, 2.031], "amine N of C₁₀H₁₂N₂O₈": [2.349, 2.358], "H₂O": [2.01]}, "ωB97M-V_chemical_potential_less_that_with_no_outer_waters_kJ_per_mol": -21.9}], "the_first_cluster's_B3LYP-D4_atoms_Å": "Ti 0.000 0.000 0.000; O -0.436 -1.011 1.707; C 0.036 -2.164 2.031; O -0.416 -2.849 2.957; C 1.182 -2.635 1.165; N 1.784 -1.448 0.531; C 2.626 -0.706 1.506; C 2.383 0.790 1.466; O 1.286 1.142 0.839; O 3.127 1.588 2.012; C 2.560 -1.814 -0.679; C 2.780 -0.575 -1.509; N 1.465 0.039 -1.836; C 1.622 1.454 -2.223; C 0.320 2.179 -1.966; O 0.069 3.279 -2.453; O -0.493 1.546 -1.174; C 0.771 -0.730 -2.900; C -0.216 -1.728 -2.333; O -0.582 -1.477 -1.101; O -0.673 -2.649 -2.994; H 0.762 -3.291 0.389; H 1.915 -3.213 1.746; H 3.694 -0.915 1.349; H 2.387 -1.023 2.531; H 1.999 -2.576 -1.235; H 3.523 -2.265 -0.393; H 3.326 -0.817 -2.433; H 3.378 0.163 -0.961; H 2.388 1.922 -1.589; H 1.935 1.564 -3.273; H 1.489 -1.237 -3.560; H 0.174 -0.051 -3.524; O -1.849 0.557 0.557; H -2.400 0.009 1.193; H -2.480 1.166 0.056; O -6.811 -4.031 -1.988; H -7.353 -4.047 -1.183; H -6.461 -4.933 -2.060; O -3.703 2.050 -0.491; H -3.381 2.689 -1.172; H -4.343 1.461 -0.971; O -2.398 0.850 -3.500; H -1.916 0.745 -2.664; H -2.735 -0.053 -3.717; O -4.943 1.636 1.994; H -4.555 1.949 1.147; H -5.902 1.660 1.855; O -4.807 -2.122 -1.883; H -4.170 -2.364 -1.162; H -5.505 -2.817 -1.890; O -3.236 -1.715 -4.071; H -2.413 -2.187 -3.848; H -3.842 -1.917 -3.314; O -2.974 -2.654 0.055; H -2.145 -2.299 -0.321; H -3.221 -2.016 0.759; O -2.768 3.513 -2.657; H -1.801 3.596 -2.512; H -2.836 2.667 -3.147; O -5.535 0.485 -1.732; H -6.369 0.537 -1.242; H -5.309 -0.481 -1.754; O -3.583 -0.759 2.025; H -4.195 0.010 2.121; H -3.283 -1.026 2.929; O 0.612 -5.385 3.513; H 1.264 -5.266 4.218; H 0.284 -4.478 3.323; O -2.540 -1.749 4.348; H -1.750 -2.138 3.902; H -2.183 -1.084 4.955"}], "run_times": ["a search by a learned potential (OrbMol-v2, with a cheap continuum), with single points by B3LYP-D4 in C-PCM water in PySCF, 2 runs (3 to 18 atoms): 18 to 147 s each on 8 vCPUs (AMD EPYC).", "relaxation of the likeliest forms by B3LYP-D4 in C-PCM water, in PySCF, 2 runs (15 atoms): 50 to 184 s each on 8 vCPUs (AMD EPYC, Intel Xeon).", "a search by a learned potential (OrbMol-v2, with a cheap continuum), with single points and forces by B3LYP-D4 in C-PCM water in PySCF (18 atoms): 146 s on 8 vCPUs (Intel Xeon).", "relaxation of the likeliest forms by B3LYP-D4 in C-PCM water, in PySCF (3 atoms): 17 s on 4 vCPUs (AMD EPYC).", "vibrations by B3LYP-D4 in C-PCM water, in PySCF, 3 runs (3 to 12 atoms): 5 to 366 s each on 4 vCPUs (AMD EPYC).", "def2-TZVPD single points in PySCF, in four functionals in SMD water, and in ωB97M-V also in C-PCM and a vacuum, 6 runs (3 to 15 atoms): 11 to 541 s each on 4 vCPUs (AMD EPYC).", "vibrations by B3LYP-D4 in C-PCM water, in PySCF (15 atoms): 216 s on 16 vCPUs (AMD EPYC).", "a search for forms with more bound waters by a learned potential (OrbMol-v2, with a cheap continuum), with single points by B3LYP-D4 in C-PCM water in PySCF (18 atoms): 66 s on 8 vCPUs (Intel Xeon).", "a search of outer waters by a learned potential (OrbMol-v2, with a cheap continuum), 15 runs (45 to 72 atoms): 400 to 2,385 s each on 32 vCPUs (AMD EPYC, Intel Xeon).", "relaxation with outer waters by B3LYP-D4 in C-PCM water, in PySCF, 16 runs (45 to 51 atoms): 397 to 1,223 s each on 16 vCPUs (AMD EPYC, Intel Xeon).", "a search of outer waters by a learned potential (OrbMol-v2, with a cheap continuum), with a closed-shell stand-in for the centre, 9 runs (45 to 72 atoms): 612 to 1,769 s each on 32 vCPUs (AMD EPYC, Intel Xeon).", "def2-TZVPD single points in PySCF, in three functionals in SMD water, 8 runs (45 to 51 atoms): 791 to 1,201 s each on 16 vCPUs (AMD EPYC).", "vibrations with outer waters by B3LYP-D4 in C-PCM water, in PySCF, 25 runs (51 to 72 atoms): 1,324 to 4,749 s each on 32 vCPUs (AMD EPYC, Intel Xeon).", "a search by a learned potential (OrbMol-v2, with a cheap continuum), with single points by B3LYP-D4 in C-PCM water in PySCF, 2 runs (36 atoms): 658 to 1,252 s each on 16 vCPUs (AMD EPYC, Intel Xeon).", "relaxation of the likeliest forms by B3LYP-D4 in C-PCM water, in PySCF, 5 runs (36 to 39 atoms): 782 to 1,839 s each on 16 vCPUs (AMD EPYC, Intel Xeon).", "def2-TZVPD single points in PySCF, in four functionals in SMD water, and in ωB97M-V also in C-PCM and a vacuum, 12 runs (36 to 39 atoms): 696 to 1,827 s each on 16 vCPUs (AMD EPYC, Intel Xeon).", "a search by a learned potential (OrbMol-v2, with a cheap continuum), with single points and forces by B3LYP-D4 in C-PCM water in PySCF, 3 runs (36 to 48 atoms): 1,677 to 3,832 s each on 16 vCPUs (AMD EPYC, Intel Xeon).", "vibrations by B3LYP-D4 in C-PCM water, in PySCF, 5 runs (36 to 39 atoms): 1,099 to 1,685 s each on 32 vCPUs (AMD EPYC, Intel Xeon).", "relaxation with outer waters by B3LYP-D4 in C-PCM water, in PySCF, 8 runs (72 atoms): 1,025 to 2,634 s each on 32 vCPUs (AMD EPYC, Intel Xeon).", "def2-TZVPD single points in PySCF, in three functionals in SMD water, 7 runs (72 atoms): 1,283 to 2,702 s each on 60 vCPUs (AMD EPYC, Intel Xeon)."]}